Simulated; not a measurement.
{"property": "XPS core-level shifts at a defect", "host": "bulk 2H-WS₂", "formula": "WS2", "space_group": "P6_3/mmc", "defect": "C on a site of S next to Mo on a site of W", "symbol": "C_S–Mo_W(0)", "charge": 0, "series": ["Core-level shifts of Mo in bulk 2H-WS₂", "Core-level shifts of the host's atoms around a guest on a site of S next to Mo on a site of W in bulk 2H-WS₂"], "method": "Every value is calculated by DFT, and not measured, in the plane-wave PAW program VASP 6.6.1. The cell has 120 sites, on the measured lattice (Schutte et al., Journal of Solid State Chemistry, 1987, doi:10.1016/0022-4596(87)90057-0), with one mean-value k-point, a cutoff of 410 eV and the PAW files C, Mo_sv, S_GW and W_sv. The start is the lowest state of this charge in an earlier search of many sites, shapes and spins, in r²SCAN and HSE06. Its relaxation is in the meta-GGA r²SCAN, as a closed shell. That state's bonds, charges and core levels are used to choose at most three atoms, within 5.5 Å of the defect. On that structure, r²SCAN, the screened hybrid HSE06 and the GGA PBEsol give each one's binding energy as the difference of two total energies (ΔSCF), without and with a whole core hole. Its electron leaves the cell, the valence electrons relax, and the atoms and the other core electrons are held. The hole has no spin, and there is no spin–orbit coupling. Such an energy holds a constant of the PAW file, so only its shift is given, from a reference in the same supercell. Our own code aligns each cell with the perfect one by its far atoms' core levels, and takes out the potential of a charged defect's images, as Kumagai and Oba's point charges (Phys. Rev. B 89, 195205) in the crystal's calculated static permittivity. Bader charges are from critic2, with the smooth valence density summed in the whole density's basins, so they can differ from all-electron ones. The warm-ups start from neutral atoms' density, which in a charged cell draws a harmless warning from VASP's mixer (BRMIX).", "definitions": "A positive shift is to a higher binding energy. It's that between two peaks of one sample, with one Fermi level, in the limit of few defects. A defect that moves the Fermi level also moves all the peaks together, which isn't counted. A charged defect's own potential is counted, with no screening by free carriers or by a nearby defect of the other sign. The initial-state part is from the Kohn–Sham core level in the ground state, and the screening part is the rest, which is negative where the electrons screen the hole better than at the reference. The final state is the one that an SCF with a closed shell reached, and there are no satellites, widths or intensities. Few atoms lie beside a dilute defect, so a shift doesn't show that its peak could be seen. A small v is a vacancy.", "lab_check": "This method missed its lab check, whose mark was a mean miss of 25%. On 36 shifts of a host's atom with one or two known bonds changed, r²SCAN's mean miss was 0.63 eV, or 56% of the measured shifts' mean size (59% in HSE06 and 52% in PBEsol). Of the 34 that were measured at 0.3 eV or more, it gave 33 the right sign and 1 almost no shift, but it gave the smaller shift of Si–H in silicon the wrong sign. All are lines of O, C, Si, Ge or As, so no metal's line was checked, and none was measured at a lone defect in a bulk crystal. They are of the same bond at a surface, at an interface or in a film, where its strain, screening and charge differ. Our shift was too large in 13 of the 14 where our defect was charged (mostly O–H), and too small in 15 of the 22 where it was neutral. On 6 shifts between two forms of a guest, mostly in heavily doped or implanted samples, r²SCAN's mean miss was 2.55 eV (89%), with every sign right. Most of that miss is from two shifts in SiO₂ between forms of opposite charge, which it made about 2.5 times too large.", "known_error": "In our tests in r²SCAN, a cell about twice as large moved 35 shifts at 16 charged defects by a mean 0.02 eV (1.5% of their mean size) and at most 0.08, and 12 shifts at 6 neutral ones by a mean 0.04 eV (6%) and at most 0.15, at a deep defect in silicon. A cutoff of 600 eV with harder PAW files for the light elements moved 20 shifts by a mean 0.01 eV (0.7%). Like atoms' core levels in the perfect cells differ by up to 0.04 eV, and mostly by under 0.01, so a shift of under 0.1 eV means little. Searching 61 defects again, with three times the random moves, found a lower state at 7 of their 183 stable charges (4%).", "notes": ["In our test on one pair of gas molecules, the frozen core of this PAW file for Mo made the Mo 3d shift 7% larger than all-electron ΔSCF's in PySCF."], "lines": [{"line": "C 1s", "atom": "C1", "which": "the defect's own C", "neighbours_in_r²SCAN": "1 Mo at 2.02 Å, 2 W at 2.02 Å and 1 S at 2.61 Å", "Bader_charge_in_r²SCAN_e": -0.94, "against": "the line of C_S(-2) in the same crystal", "no_value": {"r²SCAN": "With the core hole, the far atoms feel about half of the usual charge or less, by a rough test of ours. So unless a filled defect level is only polarised, the valence band may have given the defect much of an electron, leaving a hole spread over the cell, whose energy this cell can't give."}}, {"line": "Mo 3d", "atom": "Mo2", "which": "the defect's own Mo", "neighbours_in_r²SCAN": "1 C at 2.02 Å and 5 S at 2.41 to 2.43 Å", "Bader_charge_in_r²SCAN_e": 1.3, "against": "the line of Mo_W(0) in the same crystal", "shift_eV": {"r²SCAN": -0.17, "HSE06": -0.15, "PBEsol": -0.17}, "agreement_between_methods": "The three methods agree on the sign. They span 0.02 eV, or 12% of their mean size.", "parts_in_r²SCAN_eV": {"initial_state": -0.19, "screening": 0.02}, "alignment_and_images_included_in_r²SCAN_eV": -0.07, "reference_sites_in_r²SCAN": [{"neighbours": "6 S at 2.40 Å", "Bader_charge_e": 1.23}]}, {"line": "W 4f", "atom": "W4", "which": "the W whose bonds the defect changes most, or one of several such, which is on or near a site of its own, 2.0 Å from the nearest part of the defect", "neighbours_in_r²SCAN": "1 C at 2.02 Å and 5 S at 2.41 to 2.43 Å", "Bader_charge_in_r²SCAN_e": 1.46, "against": "the line of W in the perfect crystal", "shift_eV": {"r²SCAN": -0.19, "HSE06": -0.17, "PBEsol": -0.19}, "agreement_between_methods": "The three methods agree on the sign. They span 0.02 eV, or 11% of their mean size.", "parts_in_r²SCAN_eV": {"initial_state": -0.21, "screening": 0.02}, "alignment_and_images_included_in_r²SCAN_eV": -0.07, "reference_sites_in_r²SCAN": [{"neighbours": "6 S at 2.40 Å", "Bader_charge_e": 1.38}]}], "structure_in_r²SCAN": {"shape": "One C lies 0.64 Å from a 3-fold site of S, with 1 Mo at 2.02 Å, 2 W at 2.02 Å and 1 S at 2.61 Å. One Mo lies on a 6-fold site of W, with 1 C at 2.02 Å, 5 S at 2.41 to 2.43 Å and 2 W at 3.08 Å. Those two atoms are 2.02 Å apart.", "largest_force_eV_per_Å": 0.02, "triplet_above_the_closed_shell_at_this_structure_and_k_point_eV": 0.54, "nearest_and_most_shifted_atoms": {"columns": "atom, x, y and z (Å from the defect's middle), Bader charge (e), and initial-state shift (eV; C 1s, Mo 3d, S 2p and W 4f) from its own site in the perfect crystal, or for one of the defect's own atoms from its reference", "rows": ["C1 0.000 -0.891 -0.475 -0.94 +2.20", "Mo2 0.000 0.891 0.476 +1.30 -0.19", "W3 1.543 -1.776 0.475 +1.46 -0.21", "W4 -1.544 -1.775 0.475 +1.46 -0.21", "S5 -1.595 1.852 2.009 -0.68 -0.10", "S6 1.595 1.853 2.009 -0.68 -0.10", "S7 1.568 1.813 -1.113 -0.67 -0.07", "S8 -1.570 1.811 -1.112 -0.67 -0.08", "S9 0.001 -0.889 2.134 -0.62 -0.05", "W10 3.164 0.945 0.440 +1.38 -0.04", "W11 -3.166 0.941 0.442 +1.38 -0.05", "S12 -1.554 -3.588 -1.112 -0.69 -0.03", "S13 1.552 -3.590 -1.114 -0.69 -0.03", "S14 3.119 -0.879 -1.113 -0.69 -0.04", "W15 -1.588 3.651 0.434 +1.39 +0.02", "W16 1.586 3.653 0.436 +1.39 +0.02", "S17 3.169 -0.872 2.011 -0.70 -0.08", "S18 -3.168 -0.872 2.013 -0.70 -0.08"]}, "references": {"C_S(-2)": "One C lies 0.49 Å from a 3-fold site of S, with 3 W at 2.03 Å.", "Mo_W(0)": "One Mo lies on a 6-fold site of W, with 6 S at 2.40 Å."}, "primitive_cell_Å": ["3.1530 0.0000 0.0000", "-1.5765 2.7306 0.0000", "0.0000 0.0000 12.3230"], "supercell_matrix": [[0, -4, 0], [1, 0, 1], [-5, -3, 0]], "nearest_image_Å": 12.6}, "run_times": ["r²SCAN relaxation in VASP, with core levels and a triplet's single point, 3 runs (120 atoms): 505 to 663 s each on 16 vCPUs (AMD EPYC).", "r²SCAN relaxation of the perfect cell in VASP, with core levels (120 atoms): 314 s on 16 vCPUs (AMD EPYC).", "r²SCAN single point in VASP, and its Bader charges in critic2, 4 runs (120 atoms): 219 to 283 s each on 16 vCPUs (AMD EPYC, Intel Xeon).", "r²SCAN single points without a core hole and with each, in VASP, from a semilocal warm-up, 5 runs (120 atoms): 238 to 651 s each on 16 vCPUs (AMD EPYC, Intel Xeon).", "HSE06 single point without a core hole, in VASP, from a semilocal warm-up, 3 runs (120 atoms): 916 to 1,679 s each on 16 vCPUs (AMD EPYC, Intel Xeon).", "HSE06 single point with a core hole, in VASP, from a semilocal warm-up, 5 runs (120 atoms): 984 to 2,239 s each on 16 vCPUs (AMD EPYC, Intel Xeon).", "PBEsol single points without a core hole and with each, in VASP, from a semilocal warm-up, 4 runs (120 atoms): 229 to 390 s each on 16 vCPUs (AMD EPYC, Intel Xeon).", "PBEsol single point without a core hole, in VASP, from a semilocal warm-up (120 atoms): 103 s on 16 vCPUs (AMD EPYC)."]}